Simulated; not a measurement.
{"conductor": "HfSi2 (C49)", "space_group": "Cmcm (63)", "shape": "a free-standing (110) film with both faces ending in Si that, as cut, lies 0.38 Å above the next layer, of Si", "atoms_in_the_bare_cut's_repeat": "Hf6Si14", "nominal_thickness_nm_at_r²SCAN's_lattice": 1.18, "series": ["The (110) films of HfSi2 (C49) with both faces ending in Si that, as cut, lies 0.38 Å above the next layer, of Si", "Conductors' bare films of about 1.15 nm in thickness"], "about": "The ballistic conductance counts the channels that are open along the current, with the atoms at rest. It's the most that this perfect periodic structure could pass, with ideal contacts, and isn't a resistivity: a real line conducts far less once it's longer than a mean free path, and roughness can scatter its surface's states most.", "method": "Plane-wave PAW DFT in VASP, in r²SCAN, PBEsol, RPBE and PBEsol+SOC, at 450 eV, with the datasets Si and Hf_pv, about 15 Å of vacuum and no dipole correction. The structure is r²SCAN's, and in PBEsol and RPBE it's scaled evenly to that method's own bulk volume, without being relaxed again. PBEsol+SOC adds spin–orbit coupling to PBEsol's converged potential, without further self-consistency. The self-consistent run, which gives the work function, has a Gaussian smearing of 0.06 eV, and k-points that span 60 Å or more. In its fixed potential we took the bands and their slopes at 78 k-points in r²SCAN. Our own script then continued each level linearly across its cell of that mesh, found the chemical potential at 300 K, and averaged the number of open channels over the electrons' energies. The bulk's values are calculated likewise, along the same direction. The nominal thickness is that of a layer that holds the conductor's atoms at the bulk's mean volume for an atom. The excess energy is at 0 K, over as much of the bulk crystal as its atoms make, with the rest as diamond Si. That is a lower bound, as the conductor may form a richer compound before it can stand beside that element. 1 fΩ m² is 10⁻¹⁵ Ω m², and one quantum is 77.5 µS.", "structure_found_by": "It's a flat cut through the crystal. It keeps r²SCAN's bulk lattice along its plane, in the shortest repeat. PBEsol relaxed all its atoms, both as cut and from a shaken start with no symmetry. The shaken one ended no lower, to within 7 meV, so r²SCAN then relaxed the other. Longer repeats and other packings weren't searched, so it needn't be the lowest form, and a real film might reconstruct or break up. r²SCAN's relaxation has 0.1 eV of smearing, and k-points that span 40 Å or more. With those it also tried a start with parallel moments and one with mixed signs. No moment of 0.1 μB stayed that lowers the cell by 3 meV, so the final runs start with no spin.", "tests": "Our sums gave free electrons' exact conductance within 1% in one, two and three dimensions, but they can miscount at a node or a small gap, usually upwards, unless the mesh there is very fine. Several metals' bulk conductances are within about 1% of those that a second code, our DFT code, gave by another method, and CoSi's and CuAl2's within 3%. A finer mesh moved most tested bulks' by at most about 1%. In seven films, of Cu, Ru, Mo, NiAl, MoP, CoSi and NbAs, a cutoff of 600 eV, 5 Å more vacuum, denser k-points or a finer mesh for the bands moved r²SCAN's conductance by at most 1.1%, its excess energy by 0.4% and its work function by 0.03 eV (0.7%). ", "lab_check": "The conductance hasn't been checked against measurements. The work functions missed our check, on 24 clean faces of ten elements, in films of 1.5 nm or more, against Derry, Kern and Worth's recommended values (as arXiv:1902.07811 quotes them). On average r²SCAN's were 0.28 eV (5.9%) off, PBEsol's 0.20 eV (4.2%) and RPBE's 0.41 eV (8.7%), mostly too low, where our mark was 5%. Their changes between faces were 38 to 43% off, against a mark of 35%, though about 89% had the right sign.", "results": {"r²SCAN": {"ballistic_conductance_along": {"[001]": {"in_quanta_of_2e2_over_h_per_nm_of_width": 4.59, "per_area_of_the_cross_section_per_fOhm_m2": 0.301, "the_bulk's_per_fOhm_m2": 0.417, "over_the_bulk's": 0.721, "quanta_with_the_chemical_potential_shifted_by_eV": {"-0.2": 5.01, "-0.1": 4.31, "+0.1": 4.99, "+0.2": 4.63}, "conductivity_over_the_bulk's_if_all_states_had_one_lifetime": 0.41}, "[1-10]": {"in_quanta_of_2e2_over_h_per_nm_of_width": 3.17, "per_area_of_the_cross_section_per_fOhm_m2": 0.208, "the_bulk's_per_fOhm_m2": 0.243, "over_the_bulk's": 0.855, "quanta_with_the_chemical_potential_shifted_by_eV": {"-0.2": 3.25, "-0.1": 3.15, "+0.1": 3.73, "+0.2": 3.56}, "conductivity_over_the_bulk's_if_all_states_had_one_lifetime": 0.552}}, "density_of_states_at_the_chemical_potential_per_eV_and_atom_of_the_conductor": 0.274, "the_bulk's_density_of_states": 0.216, "work_function_eV": 4.97, "excess_energy_eV_per_atom": 0.289, "excess_energy_per_nominal_surface_J_m2": 1.69}, "PBEsol": {"lengths_scaled_by": 0.9942, "ballistic_conductance_along": {"[001]": {"in_quanta_of_2e2_over_h_per_nm_of_width": 4.52, "per_area_of_the_cross_section_per_fOhm_m2": 0.298, "the_bulk's_per_fOhm_m2": 0.422, "over_the_bulk's": 0.706, "quanta_with_the_chemical_potential_shifted_by_eV": {"-0.2": 4.97, "-0.1": 4.08, "+0.1": 5.08, "+0.2": 4.78}, "conductivity_over_the_bulk's_if_all_states_had_one_lifetime": 0.38}, "[1-10]": {"in_quanta_of_2e2_over_h_per_nm_of_width": 3.34, "per_area_of_the_cross_section_per_fOhm_m2": 0.22, "the_bulk's_per_fOhm_m2": 0.259, "over_the_bulk's": 0.851, "quanta_with_the_chemical_potential_shifted_by_eV": {"-0.2": 3.29, "-0.1": 3.21, "+0.1": 4.02, "+0.2": 3.25}, "conductivity_over_the_bulk's_if_all_states_had_one_lifetime": 0.529}}, "density_of_states_at_the_chemical_potential_per_eV_and_atom_of_the_conductor": 0.303, "the_bulk's_density_of_states": 0.227, "work_function_eV": 4.9, "excess_energy_eV_per_atom": 0.293, "excess_energy_per_nominal_surface_J_m2": 1.74}, "RPBE": {"lengths_scaled_by": 1.0101, "ballistic_conductance_along": {"[001]": {"in_quanta_of_2e2_over_h_per_nm_of_width": 4.59, "per_area_of_the_cross_section_per_fOhm_m2": 0.298, "the_bulk's_per_fOhm_m2": 0.429, "over_the_bulk's": 0.694, "quanta_with_the_chemical_potential_shifted_by_eV": {"-0.2": 5.46, "-0.1": 4.42, "+0.1": 4.98, "+0.2": 4.62}, "conductivity_over_the_bulk's_if_all_states_had_one_lifetime": 0.405}, "[1-10]": {"in_quanta_of_2e2_over_h_per_nm_of_width": 3.16, "per_area_of_the_cross_section_per_fOhm_m2": 0.205, "the_bulk's_per_fOhm_m2": 0.25, "over_the_bulk's": 0.818, "quanta_with_the_chemical_potential_shifted_by_eV": {"-0.2": 3.37, "-0.1": 3.16, "+0.1": 3.8, "+0.2": 3.47}, "conductivity_over_the_bulk's_if_all_states_had_one_lifetime": 0.529}}, "density_of_states_at_the_chemical_potential_per_eV_and_atom_of_the_conductor": 0.302, "the_bulk's_density_of_states": 0.244, "work_function_eV": 4.8, "excess_energy_eV_per_atom": 0.243, "excess_energy_per_nominal_surface_J_m2": 1.4}, "PBEsol+SOC": {"lengths_scaled_by": 0.9942, "ballistic_conductance_along": {"[001]": {"in_quanta_of_2e2_over_h_per_nm_of_width": 4.4, "per_area_of_the_cross_section_per_fOhm_m2": 0.29, "the_bulk's_per_fOhm_m2": 0.416, "over_the_bulk's": 0.696, "quanta_with_the_chemical_potential_shifted_by_eV": {"-0.2": 4.87, "-0.1": 4.03, "+0.1": 5.0, "+0.2": 4.81}, "conductivity_over_the_bulk's_if_all_states_had_one_lifetime": 0.374}, "[1-10]": {"in_quanta_of_2e2_over_h_per_nm_of_width": 3.06, "per_area_of_the_cross_section_per_fOhm_m2": 0.202, "the_bulk's_per_fOhm_m2": 0.253, "over_the_bulk's": 0.797, "quanta_with_the_chemical_potential_shifted_by_eV": {"-0.2": 2.97, "-0.1": 2.91, "+0.1": 3.58, "+0.2": 3.01}, "conductivity_over_the_bulk's_if_all_states_had_one_lifetime": 0.484}}, "density_of_states_at_the_chemical_potential_per_eV_and_atom_of_the_conductor": 0.299, "the_bulk's_density_of_states": 0.231}}, "agreement_on_the_conductance_per_area": {"[001]": {"range_across_methods_as_percent_of_their_mean": 4, "it_is": "below the bulk's in every method"}, "[1-10]": {"range_across_methods_as_percent_of_their_mean": 9, "it_is": "below the bulk's in every method"}}, "inside_the_film": {"about": "In r²SCAN. The shares of the conductance along [001] weigh each state by its projections on the atoms' spheres, which favour d orbitals.", "layers": 20, "spacings_of_the_top_layers_in_the_bulk_and_here_A": [[0.377, 0.321], [0.698, 0.952], [0.513, 0.383]], "percent_of_the_conductance_by_layer_from_the_top": [["Si", 7.0], ["Si", 4.4], ["Si", 5.8], ["Hf", 9.0], ["Hf", 10.1], ["Si", 2.3], ["Si", 1.6], ["Si", 1.1], ["Si", 2.4], ["Hf", 6.5], ["Hf", 6.5], ["Si", 2.4], ["Si", 1.1], ["Si", 1.6], ["Si", 2.3], ["Hf", 10.1], ["Hf", 9.0], ["Si", 5.8], ["Si", 4.4], ["Si", 7.0]]}, "structure_in_r²SCAN": {"repeat_A": [[3.6376, 0.0, 0.0], [0.0, 7.5188, 0.0]], "currents'_directions": {"[001]": [1.0, 0.0, 0.0], "[1-10]": [0.0, 1.0, 0.0]}, "atoms_A": [["Si", 2.728, 5.808, 7.396], ["Si", 0.909, 4.423, 7.717], ["Si", 2.728, 1.797, 8.669], ["Hf", 0.909, -0.317, 9.052], ["Hf", 2.728, 4.263, 9.844], ["Si", 0.909, 2.175, 10.296], ["Si", 2.728, 7.007, 10.993], ["Si", 0.909, 5.494, 11.377], ["Si", 2.728, 2.643, 12.141], ["Hf", 0.909, 0.588, 12.663], ["Hf", 2.728, 5.151, 13.337], ["Si", 0.909, 3.096, 13.859], ["Si", 2.728, 0.245, 14.623], ["Si", 0.909, 6.251, 15.007], ["Si", 2.728, 3.563, 15.704], ["Hf", 0.909, 1.476, 16.156], ["Hf", 2.728, 6.056, 16.948], ["Si", 0.909, 3.942, 17.331], ["Si", 2.728, 1.316, 18.283], ["Si", 0.909, -0.069, 18.604]]}, "run_times": ["r²SCAN relaxation of a bulk crystal, in VASP, 4 runs (2 to 6 atoms): 14 to 372 s each on 16 vCPUs (AMD EPYC, Intel Xeon).", "r²SCAN bands of a bulk crystal, in VASP (6 atoms): 3,902 s on 32 vCPUs (Intel Xeon).", "PBEsol relaxation of a bulk crystal, in VASP, 4 runs (2 to 6 atoms): 5 to 197 s each on 16 vCPUs (Intel Xeon).", "PBEsol bands of a bulk crystal, in VASP (6 atoms): 1,772 s on 32 vCPUs (Intel Xeon).", "RPBE relaxation of a bulk crystal, in VASP, 4 runs (2 to 6 atoms): 10 to 312 s each on 16 vCPUs (AMD EPYC, Intel Xeon).", "RPBE bands of a bulk crystal, in VASP (6 atoms): 1,816 s on 32 vCPUs (AMD EPYC).", "PBEsol bands with spin–orbit coupling of a bulk crystal, in VASP (6 atoms): 18,335 s on 32 vCPUs (AMD EPYC).", "PBEsol relaxation of a film, in VASP, 2 runs (20 atoms): 517 to 713 s each on 32 vCPUs (AMD EPYC).", "r²SCAN relaxation of a film, in VASP (20 atoms): 2,090 s on 32 vCPUs (AMD EPYC).", "r²SCAN single point of a film, in VASP, 2 runs (20 atoms): 709 to 977 s each on 32 vCPUs (AMD EPYC).", "r²SCAN bands of a film, in VASP (20 atoms): 2,415 s on 32 vCPUs (AMD EPYC).", "r²SCAN single point of a bulk crystal, in VASP, 2 runs (2 to 6 atoms): 27 to 1,259 s each on 16 vCPUs (AMD EPYC).", "PBEsol bands of a film, in VASP (20 atoms): 936 s on 32 vCPUs (AMD EPYC).", "PBEsol single point of a bulk crystal, in VASP, 2 runs (2 to 6 atoms): 9 to 441 s each on 16 vCPUs (Intel Xeon).", "RPBE bands of a film, in VASP (20 atoms): 719 s on 32 vCPUs (AMD EPYC).", "RPBE single point of a bulk crystal, in VASP, 2 runs (2 to 6 atoms): 9 to 530 s each on 16 vCPUs (AMD EPYC).", "PBEsol bands with spin–orbit coupling of a film, in VASP (20 atoms): 2,249 s on 32 vCPUs (AMD EPYC)."]}